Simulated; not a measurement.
{"formula": "Ca4NF5", "space_group": "Immm", "property": "relaxed structure and formation energy", "method": {"name": "r²SCAN", "program": "dft", "known_error": "On oxides and halides in our tests, it missed measured formation enthalpies by 0.07 eV per atom and volumes by 1% on average. Its competing phases and elements may have used any of our builds. Put on one zero, their energies agreed within 0.13 meV per atom in nine of ten, but about one magnetic run in fifty ended in another state."}, "notes": ["A learned potential took the relaxation's first steps, and DFT finished it. No distortion of lower symmetry was looked for, except any that an order of spins or orbitals brings, so the crystal may be unstable against one.", "The hull is built from a list of measured and predicted phases of these elements, in the same method. Most of those were relaxed by a learned potential and then loosely by DFT, which in a few left the potential's cell as it was.", "A label such as Ca1 counts that element's sites, in the structure's order.", "The formation energy is relative to fcc Ca, N₂ molecules and F₂ molecules.", "Our list of phases has no other structure of this formula, so none was compared.", "The gap of a halide in r²SCAN is typically 25 to 35% too narrow, by our tests."], "values": {"formation_energy_eV_per_atom": -3.414, "energy_above_hull_meV_per_atom": 39, "cohesive_energy_eV_per_atom": 5.17, "band_gap_eV": 2.77, "gap_is_direct": true, "least_direct_gap_eV": 2.77, "density_g_per_cm3": 3.0, "volume_Å3_per_atom": 14.91, "magnetic_order": "none", "dimensions_of_bonding": 3, "is_polar": false, "nearest_neighbours_Å": {"Ca–F": 2.29, "Ca–N": 2.38}, "neighbours": {"Ca1": "4 F (2 at 2.29 and 2 at 2.41 Å) and 2 N at 2.38 Å [CaF₄N₂ octahedron, angles 84 to 97°]", "Ca2": "6 F (4 at 2.34 and 2 at 2.45 Å) and 1 N at 2.47 Å", "N": "6 Ca (4 at 2.38 and 2 at 2.47 Å)", "F1": "4 Ca at 2.41 Å", "F2": "4 Ca (1 at 2.29, 2 at 2.34 and 1 at 2.45 Å)"}, "shortest_distances_of_other_pairs_Å": {"Ca–Ca": 3.16}, "lowest_mixture_of_other_formulas": [{"formula": "CaF2", "space_group": "Fm-3m", "share_of_atoms": 0.6, "formation_energy_eV_per_atom": -4.245, "structure_is_from": "the Materials Project"}, {"formula": "Ca2NF", "space_group": "I4_1/amd", "share_of_atoms": 0.4, "formation_energy_eV_per_atom": -2.265, "structure_is_from": "the Materials Project"}], "energy_above_that_mixture_meV_per_atom": 39}, "structure": {"cell": {"a": 3.558, "b": 6.419, "c": 13.061}, "sites": [["Ca", "4g", 0, 0.254, 0], ["Ca", "4i", 0, 0, 0.3105], ["N", "2c", 0.5, 0.5, 0], ["F", "2b", 0, 0.5, 0.5], ["F", "8l", 0, 0.2644, 0.175]], "relaxed_in": "r²SCAN", "before_relaxation": {"source": "a calculated one from the Alexandria database", "space_group": "Immm", "cell": {"a": 3.587, "b": 6.512, "c": 13.239}, "sites": [["Ca", "4g", 0, 0.2553, 0], ["Ca", "4i", 0, 0, 0.3121], ["N", "2c", 0.5, 0.5, 0], ["F", "2b", 0, 0.5, 0.5], ["F", "8l", 0, 0.2658, 0.1744]]}}, "notes_on_the_results": {"notes": ["Through its 2 N and 4 F, Ca1 shares edges with 8 Ca, and corners with 6 Ca (Ca–F/N–Ca 135 to 180°). Through its 1 N and 6 F, Ca2 shares edges with 10 Ca, and corners with 3 Ca.", "The relaxed crystal is itself among the listed phases, one from Alexandria.", "No moments survive from a start with parallel spins.", "The band gap is direct, at Γ."]}, "run_times": {"relaxation_and_ground_state": ["The learned potential PET-MAD, first guess at the structure, which DFT may not use (10 atoms): 13 s on 4 vCPUs (Intel Xeon).", "r²SCAN single point, 2 runs (10 atoms): 10 s (60 k-points, spin-polarised) and 11 s (288 k-points) on 4 vCPUs (AMD EPYC).", "r²SCAN relaxation (10 atoms, 60 k-points, 6 steps): 10 s on 4 vCPUs (AMD EPYC).", "r²SCAN single point with band energies, 2 runs (10 atoms, 60 k-points): 8 s (bands at 4 k-points) and 17 s (bands at 96 k-points) on 4 vCPUs (AMD EPYC).", "Together these used 4.6 vCPU-minutes."]}}